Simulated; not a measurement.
{"formula": "LaCuSe2", "space_group": "P2_1/c", "property": "point defect", "of": {"defect": "interstitial Cu"}, "method": {"name": "HSE06 supercell at one k-point, with the atoms held where r²SCAN left them after a search in PBEsol, and corrected for its size", "program": "VASP 6.6.1, with our DFT code for the band gap and the permittivities, and pydefect 0.10.1 for the correction"}, "notes": ["Charges from +3 to −1 were calculated, in a supercell of 48 atoms whose images lie 10.2 Å apart. There, at one mean-value k-point, away from Γ, VASP relaxed ten defect structures with PBEsol, and then, with r²SCAN, the best at each charge that the defect held. A relaxation stops, often at its first step in the second functional, once it is predicted to gain under 4 meV more in the first or 8 meV in the second, and that gain is counted. One that runs out of steps may have up to 50 meV left. The size correction (after Kumagai and Oba) uses a static permittivity of 17 to 21 by axis.", "Where Cu has a partly filled d or f shell, its levels are less sure, since its structures and spins come from semilocal functionals, and a hybrid too can misplace such a shell. Much of the conduction-band bottom lies on La, whose 4f levels r²SCAN misplaces, so the defect's levels are less sure than usual.", "Only its likeliest places were calculated, so a lower one may have been missed. Only the nearest neighbours are listed, so longer bonds may be left out.", "A shallow level's depth isn't the hybrid's own, since the model takes its mass and permittivity from the study in r²SCAN.", "The remaining notes are on the crystal's structure and ground state.", "r²SCAN puts Cu's and Ag's filled d levels too high, so such a compound's gap is typically 0.6 to 1.1 eV too narrow, and can close."], "values": {"host_band_gap_eV": 1.72, "stable_charges": [1, 0], "transition_levels": [{"charges": "+1/0", "above_valence_band_eV": 1.71, "below_conduction_band_eV": 0.02, "kind": "shallow donor"}]}, "structure": {"cell": {"a": 6.853, "b": 7.596, "c": 7.24, "beta": 97.26}, "sites": [["La", "4e", 0.191, 0.0503, 0.2999], ["Cu", "4e", 0.4314, 0.6571, 0.452], ["Se", "4e", 0.0901, 0.7249, 0.4985], ["Se", "4e", 0.4088, 0.1144, 0.7229]], "relaxed_in": "r²SCAN", "starting_structure": "a measured one from the Crystallography Open Database"}, "ground_state": {"method": "r²SCAN", "program": "our DFT code", "energy_above_hull_meV_per_atom": 0, "magnetic_order": "none"}, "notes_on_the_results": {"notes": ["VASP then ran HSE06 on three of the defect's structures and on the perfect cell, with the atoms held. Those are the states that were stable in r²SCAN or might become so, with any other spin that lay lowest in PBEsol but that neither of the two could hold, and the hybrid hasn't tested any other charge. The valence-band top is the perfect cell's highest level, moved by r²SCAN's step from its k-point to the true top, and the gap of 1.7 eV is HSE06's by our DFT code.", "As the Fermi level rises through the gap, the defect's charge goes from +1 to 0. (+1/0) is shallow: no deeper state of its electron was found, and a hydrogen-like model with a calculated band mass of 0.43 free-electron masses binds it by roughly 0.016 eV. No negative state was found to be stable in the gap (though the crossing (+1/−1) lies only 0.07 eV inside the conduction band).", "Counting from the valence-band top, the study from r²SCAN's energies, in the same gap, has (+1/−1) at 1.61 eV.", "At a charge of +1, it has 4 Se at 2.35 to 2.67 Å and 2 Cu at 2.53 to 2.72 Å, and one Cu atom has moved 1.4 Å away from it."], "on_the_method": {"known_error": "This sort of defect wasn't checked systematically, but donors' levels deeper than 0.1 eV were 0.3 eV from measured ones on average, and anion vacancies' 0.5 eV."}}, "run_times": {"this_property": ["Our DFT code, r²SCAN single point (16 atoms, 36 k-points): 19 s on 4 vCPUs (AMD EPYC).", "Our DFT code, HSE06 single point with band energies (16 atoms, 40 k-points, bands at 1 k-point): 4.7 min on 16 vCPUs (AMD EPYC).", "Our DFT code, r²SCAN single point with band energies (16 atoms, 60 k-points, bands at 4 k-points): 26 s on 4 vCPUs (AMD EPYC).", "Our DFT code, r²SCAN DFPT Γ-point phonons, permittivity and Born charges with their ground state (16 atoms, 60 k-points, further k-points of its own for the field's response): 4.2 min on 16 vCPUs (AMD EPYC).", "pydefect, finite-size charge corrections, 12 runs: 2 to 3 s each on 4 vCPUs, summing to 30 s.", "Its runs, timed or not, include those on the perfect crystal, and the semilocal search for the defect's structures."]}}